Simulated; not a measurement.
{"formula": "Hf7Pt3", "space_group": "P6_3mc", "property": "plasma frequency and Fermi velocity", "method": {"name": "r²SCAN", "program": "The DFT code and BoltzTraP2 26.3.1", "known_error": "In our tests on 28 metals, its plasma frequencies missed the measured ones by 13% in the median and were mostly too high, most of all in the magnets Fe and FeSn, at 1.7 and 2.6 times the measured."}, "notes": ["BoltzTraP2 interpolated the bands from 126 irreducible k-points. The sums over the Fermi surface are at 300 K, without spin–orbit coupling. The plasma frequency is Drude's, unscreened. All electrons are taken to have one mean free path λ, which isn't calculated. Correlations that make electrons heavier are left out."], "structure": {"cell": {"a": 9.153, "c": 5.798}, "sites": [["Hf", "2b", "1/3", "2/3", 0], ["Hf", "6c", 0.1397, 0.8603, 0.1611], ["Hf", "6c", 0.4599, 0.5401, 0.4525], ["Pt", "6c", 0.1881, 0.8119, 0.7204]], "relaxed_in": "r²SCAN", "starting_structure": "a calculated one from the Alexandria database"}, "values": {"plasma_frequency_eV": 1.66, "rms_fermi_velocity_1e5_m_per_s": 1.49, "resistivity_times_mean_free_path_1e-16_ohm_m2": 30.6, "lowest_plasma_frequency_eV": 1.65, "highest_plasma_frequency_eV": 1.67, "resistivity_times_mean_free_path_along_best_axis_1e-16_ohm_m2": 29.8, "resistivity_times_mean_free_path_along_worst_axis_1e-16_ohm_m2": 31.0}, "ground_state": {"method": "r²SCAN", "program": "dft", "energy_above_hull_meV_per_atom": 33, "magnetic_order": "none"}, "notes_on_the_results": {"notes": ["The plasma frequency is 1.65 eV in the ab plane and 1.67 along c, with a root mean square of 1.66. On their own k-mesh, these sums have 0.99 states per eV and atom at the Fermi level.", "The resistivity times λ is 31.0 × 10⁻¹⁶ Ω m² in the ab plane and 29.8 along c, with a harmonic mean of 30.6."]}, "run_times": {"this_property": ["r²SCAN single point with band energies, 5 runs (20 atoms, 175 k-points): from 47 s (bands at 25 k-points) to 4.9 min (bands at 320 k-points) on 16 vCPUs (Intel Xeon), summing to 13 min.", "BoltzTraP2, band interpolation and Boltzmann transport, 3 runs (20 atoms, 13 bands): from 3 s (25 irreducible k-points) to 4 s (56 irreducible k-points) on 4 vCPUs (AMD EPYC), summing to 10 s.", "Together these used 3.4 vCPU-hours."]}}